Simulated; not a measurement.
{"formula": "Yb(SeO3)Cl", "space_group": "Pnma", "property": "lattice thermal conductivity", "of": {"temperature_K": 300}, "method": {"name": "the phonons' Boltzmann equation with three-phonon, four-phonon and isotope scattering but none by spins, and wave-like tunnelling between branches, on forces from r²SCAN", "program": "The DFT code, phono3py 4.13 and FourPhonon 1.3, with our own scripts for the force constants", "known_error": "In our test of r²SCAN near 300 K on 44 crystals that are bonded in three dimensions, it lay typically 13% above single crystals' measured values and 50% above polycrystals', and one in ten was off by a factor of 2. None of those was a metal or a magnet, or held hydrogen."}, "notes": ["The crystal is taken as perfectly ordered, and any mixing of its elements on one kind of site, as in a solid solution, would usually lower the conductivity, and greatly if their masses differ widely.", "The conductivity is a mean over directions, for the perfect lattice as it is at 0 K, whether or not that survives to this temperature.", "The force constants were fitted to the forces in 30 randomly displaced supercells, with Born charges found by perturbation theory with PBEsol+U, on the crystal as relaxed in that, with a U of 5.4 eV on Yb.", "The strongest bonds set the cubic forces' share, which says little of a loosely held atom.", "The carriers' medians are weighted by the heat that each mode carries, and that of the free path needn't be the product of the other two. These medians follow whichever modes still carry the heat, so more scattering can raise them.", "The carriers' speed along a direction is only its part that way, and the figures that name no direction are of the mean.", "Branches are counted from the lowest at each wavevector.", "The phonons' mesh has 245 wavevectors, and a listed mode's share of the heat is that of all its equivalent wavevectors together. The modes nearest Γ also stand for the longer waves that the mesh misses, so their shares, and those of the lowest frequencies, depend on the mesh. The four-phonon rates are sampled at random, so the lifetime and share of a mode that is scattered mostly that way can be far off.", "Tunnelling between branches is in the conductivity, and is left out of the shares of the heat and of the medians.", "An element's sites are numbered in the order in which the structure lists them.", "The heat capacity and the diffusivity too are the vibrations' alone.", "Wavevectors q are in the reciprocal axes of the conventional cell.", "The values leave out spin–orbit coupling.", "The remaining notes are on the crystal's structure and ground state.", "r²SCAN binds trivalent Yb too weakly, by about 0.6 eV for each Yb atom beyond its usual error, and divalent YbCl₂ by 0.4, in our tests against measurement. It also puts Yb's filled 4f levels too high, which narrows the gap of a compound of divalent Yb or closes it.", "Beside the open 4f shell of trivalent Ce, Eu or Yb, the gap in r²SCAN usually opens at the 4f levels, and was 4 to 8 times too narrow in our tests on five oxides.", "r²SCAN can choose the wrong magnetic order, or give one to a crystal that really has none."], "caution": "Some of these results are doubtful; see the notes after them.", "values": {"conductivity_W_per_m_K": 1.8, "conductivity_by_axis_W_per_m_K": {"a": 0.95, "b": 2.6, "c": 1.7}, "isotopically_pure_conductivity_W_per_m_K": 1.8, "conductivity_in_100_nm_grains_W_per_m_K": 1.5, "conductivity_by_axis_within_one_100_nm_grain_W_per_m_K": {"a": 0.8, "b": 2.3, "c": 1.4}, "frequency_below_which_heat_is_carried_in_100_nm_grains_cm-1": {"50%": 46, "90%": 165}, "percent_of_heat_by_the_lowest_three_branches_in_100_nm_grains": 56, "lattice_thermal_diffusivity_mm2_per_s": 0.94, "isochoric_heat_capacity_MJ_per_m3_K": 1.87, "heat_carriers": {"median_free_path_nm": 13, "median_speed_km_per_s": 2.2, "median_lifetime_ps": 4.7, "percent_of_heat_capacity_that_carries_half_the_heat": 1.2}, "heat_carriers_along_the_best_direction": {"median_speed_km_per_s": 2.2, "median_lifetime_ps": 4.2, "percent_of_heat_capacity_that_carries_half_the_heat": 0.85}, "heat_carriers_along_the_worst_direction": {"median_speed_km_per_s": 1.6, "median_lifetime_ps": 6.4, "percent_of_heat_capacity_that_carries_half_the_heat": 0.31}, "frequency_below_which_heat_is_carried_cm-1": {"50%": 44, "90%": 144}, "percent_of_heat_by_frequency_cm-1": {"0 to 25": 21, "25 to 50": 46, "50 to 75": 9, "75 to 100": 7, "100 to 125": 6, "125 to 150": 3, "150 to 175": 2, "175 to 200": 1, "200 to 225": 0, "225 to 250": 1, "over 250": 5}, "percent_of_heat_by_branch": {"1": 15, "2": 28, "3": 19, "4": 7, "5": 2, "6": 1, "7 to 72": 27}, "modes_that_carry_the_most_heat": [{"branch": 3, "at": "q = (1/7, 1/7, 0)", "equivalent_wavevectors": 4, "frequency_cm-1": 39, "speed_km_per_s": 5.2, "lifetime_ps": 6.9, "percent_of_heat": 3.0}, {"branch": 2, "at": "q = (1/7, 1/7, 1/5)", "equivalent_wavevectors": 8, "frequency_cm-1": 38, "speed_km_per_s": 3.3, "lifetime_ps": 8.7, "percent_of_heat": 2.8}, {"branch": 2, "at": "q = (1/7, 0, 1/5)", "equivalent_wavevectors": 4, "frequency_cm-1": 18, "speed_km_per_s": 2.2, "lifetime_ps": 32, "percent_of_heat": 2.8}, {"branch": 3, "at": "q = (0, 1/7, 0)", "equivalent_wavevectors": 2, "frequency_cm-1": 39, "speed_km_per_s": 5.3, "lifetime_ps": 9.7, "percent_of_heat": 2.6}, {"branch": 2, "at": "q = (2/7, 1/7, 1/5)", "equivalent_wavevectors": 8, "frequency_cm-1": 41, "speed_km_per_s": 4.1, "lifetime_ps": 5.9, "percent_of_heat": 2.5}, {"branch": 1, "at": "q = (0, 0, 1/5)", "equivalent_wavevectors": 2, "frequency_cm-1": 15, "speed_km_per_s": 1.8, "lifetime_ps": 64, "percent_of_heat": 2.4}, {"branch": 2, "at": "q = (0, 1/7, 0)", "equivalent_wavevectors": 2, "frequency_cm-1": 13, "speed_km_per_s": 1.9, "lifetime_ps": 59, "percent_of_heat": 2.1}, {"branch": 2, "at": "q = (1/7, 1/7, 0)", "equivalent_wavevectors": 4, "frequency_cm-1": 22, "speed_km_per_s": 2.3, "lifetime_ps": 24, "percent_of_heat": 2.1}], "heat_capacity_weighted_anharmonic_linewidth_percent_of_frequency": 3.6, "that_linewidth_without_four_phonon_scattering_percent": 2.2, "cubic_forces_at_classical_thermal_displacements_percent_of_harmonic": 16, "four_phonon_percent_of_heat_carrying_phonons_scattering": 32, "tunnelling_percent_of_conductivity": 17}, "structure": {"cell": {"a": 7.223, "b": 6.862, "c": 8.682}, "sites": [["Yb", "4c", 0.1023, 0.25, 0.0402], ["Se", "4c", 0.2118, 0.25, 0.6355], ["Cl", "4c", 0.4359, 0.25, 0.1849], ["O", "4c", 0.2537, 0.25, 0.8251], ["O", "8d", 0.1386, 0.5723, 0.0707]], "relaxed_in": "r²SCAN", "starting_structure": "a calculated one from the Materials Project"}, "ground_state": {"method": "r²SCAN", "program": "dft", "energy_above_hull_meV_per_atom": 0, "magnetic_order": "antiferromagnetic", "kind_of_order_is_decided_in_this_method": false}, "notes_on_the_results": {"notes": ["The forces are those of the antiferromagnetic state that was calculated, at 0 K. Its spins then have less symmetry than the crystal, so the fit averages the force constants over their domains, and misses the harmonic forces by 0.3%. Heat that the spins carry is left out, and so is their scattering of phonons. That scattering would lower the lattice's part, above all where the spins are disordered. In our test at 300 K, MnF₂, MnO and MnTe, and NiO and Fe₂O₃ with a U, came out at 0.7 to 1.4 times their measured conductivities, but Cr₂O₃ at 3.4 times.", "The conductivity would be 52% higher without four-phonon scattering, and unchanged in the relaxation-time approximation.", "Our own correction for the longest sound waves, which phono3py's mesh samples poorly, gives 11% of the conductivity.", "The grains' walls are taken to scatter every phonon. The conductivity in grains includes 0.28 W/(m K) of tunnelling, which was calculated again with the walls' scattering added to the modes' widths. The values by axis within one grain include tunnelling.", "Tunnelling isn't calculated again for the mean values without four-phonon scattering and with one isotope of each element, but is held at 0.29 W/(m K).", "By the fitted force constants, the lowest optical mode at Γ is 38 cm⁻¹, moving the atoms mostly along b, with 44% of its kinetic energy on Yb, 35% on Se and 13% on O (13% on O2); and the lowest mode of the waves that double the cell, at q = (1/2, 0, 0), is 26 cm⁻¹, moving the atoms mostly along b, with 49% of its kinetic energy on Yb, 25% on Se, 15% on O (12% on O2) and 11% on Cl. Under 40 cm⁻¹ the fit can be off by tens of cm⁻¹, and can hide a weak instability. A mode can be low because its atoms are heavy, so these shares needn't show which atom is held most loosely.", "The fitted force constants give no imaginary phonon.", "Its stability wasn't tested further by a spectrum from frozen waves.", "The remaining notes are on the crystal's structure and ground state.", "The crystal's relaxation moved far from the starting structure.", "The magnetic order is undecided, since the states that were compared may fill their orbitals differently.", "In its magnetic order, a distortion strains the crystal by up to 0.7% and shifts atoms by up to 0.04 Å, which is averaged out in the structure that is given."]}, "run_times": {"this_property": ["Drawing of randomly displaced supercells: 4 s on 4 vCPUs (AMD EPYC).", "r²SCAN single point, 33 runs (spin-polarised): from 70 s (192 atoms, 1 k-point) to 12 min (240 atoms, 2 k-points) on 16 vCPUs, summing to 2.4 h.", "r²SCAN single point (240 atoms, 2×2×2 k-mesh, spin-polarised): 26 min on 32 vCPUs (Intel Xeon).", "PBEsol+U single point, 3 runs (48 atoms, spin-polarised): from 34 s to 2.4 min (both of those: 12 k-points) on 16 vCPUs (AMD EPYC), summing to 4.5 min.", "PBEsol+U search for the lowest filling of the orbitals (48 atoms, 4 k-points, spin-polarised, light settings): 2.4 min on 16 vCPUs (AMD EPYC).", "PBEsol+U relaxation (48 atoms, 12 k-points, spin-polarised, 7 steps): 5.9 min on 16 vCPUs (Intel Xeon).", "PBEsol+U single point with band energies, 3 runs (48 atoms, 48 k-points, spin-polarised): from 2.0 min (bands at 55 k-points) to 4.0 min (bands at 54 k-points) on 16 vCPUs, summing to 9.6 min.", "PBEsol+U DFPT permittivity and Born charges with their ground state (48 atoms, 30 k-points, 48-point k-mesh for the field's response in a reduced basis, spin-polarised): 32 min on 32 vCPUs (Intel Xeon).", "phono3py and FourPhonon, phonon Boltzmann transport with three-phonon scattering and randomly sampled four-phonon processes, after a fit of force constants to given forces (24 atoms, 245 three-phonon q-points): 4.9 min on 16 vCPUs (AMD EPYC).", "Together these used 76 vCPU-hours."]}}